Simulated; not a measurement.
{"formula": "AgGaTe2", "space_group": "P-4m2", "property": "surface energy and work function", "of": {"face": "(1 0 1)", "terminations": ["AgGa, with Te at 0.85 Å beneath it as cut", "Te, with Te at 0.09 Å and AgGa at 0.94 Å beneath it as cut"]}, "method": {"name": "r²SCAN+rVV10 on a slab", "program": "dft", "known_error": "In our r²SCAN tests, work functions were 0.2 eV too low on average and up to 0.7 (37 faces of 16 crystals), and five elements' mean surface energies within 21% of measurement; compounds' are untested."}, "notes": ["The surface stress is rough: in our test on one face of a metal, it went from 0.8 to 1.9 N/m with the mesh and the thickness.", "The cut breaks 3.0 Ag–Te (2.75 Å) and 3.0 Ga–Te (2.65 Å) bonds per nm², for the two new faces together.", "The slab's two sides differ, so its energy and stress are their means, and any pair of numbers is in the order of the terminations.", "The slab is bare and stoichiometric. A learned potential (PET-OMat) chose its cut and starting positions, from which r²SCAN+rVV10 relaxed it, with its middle held. A reconstruction may have been missed, and no other thickness was tried.", "The values leave out spin–orbit coupling.", "The remaining notes are on the crystal's structure and ground state.", "r²SCAN+rVV10 puts Cu's and Ag's filled d levels too high, so such a compound's gap is typically 0.6 to 1.1 eV too narrow, and can close."], "caution": "Some of these results are doubtful; see the notes after them.", "values": {"mean_surface_energy_J_per_m2": 0.54, "work_function_eV": [4.54, 5.87], "mean_tensile_surface_stress_averaged_over_directions_N_per_m": 0.5, "outer_atoms_move_out_from_slab_middle_A": [{"Ga": {"least": -0.72, "greatest": 0.92}, "Ag": -1.02}, {"Te": 0.04}]}, "structure": {"cell": {"a": 4.306, "c": 6.51}, "sites": [["Ag", "1a", 0, 0, 0], ["Ga", "1c", 0.5, 0.5, 0.5], ["Te", "2g", 0, 0.5, 0.262]], "relaxed_in": "r²SCAN+rVV10", "starting_structure": "a calculated one from the Materials Project", "slab": {"atoms": 32, "thickness_A": 14.4, "surface_cell": {"a": 7.8, "b": 8.61, "gamma": 90.0}}}, "ground_state": {"method": "r²SCAN+rVV10", "program": "dft", "energy_above_hull_meV_per_atom": 32, "magnetic_order": "none"}, "notes_on_the_results": {"notes": ["Relaxing doubles the face's cell.", "It moves Ag atoms by up to 1.1 Å, so the values are of a face that has rearranged, and may no longer end as it was cut.", "The remaining notes are on the crystal's structure and ground state.", "The crystal lies 32 meV per atom above another structure of this formula, a measured one (COD 1509354) in space group I-42d."]}, "run_times": {"this_property": ["The learned potential PET-OMat, first guess at the structure, which DFT may not use (4 atoms): 7 s on 4 vCPUs (AMD EPYC).", "The learned potential PET-OMat, screening and relaxations of candidate slabs, 3 runs (at most 112 atoms): from 34 s (1 face) to 3.3 min (12 faces) on 16 vCPUs (AMD EPYC), summing to 4.5 min.", "r²SCAN+rVV10 relaxation in a fixed cell, 4 runs (cell with vacuum): from 23 s (16 atoms, 36 k-points, 6 steps) to 1.9 min (32 atoms, 27 k-points, 7 steps) on 16 vCPUs (AMD EPYC), summing to 4.5 min.", "r²SCAN+rVV10 single point, 7 runs: from 10 s (8 atoms, 810 k-points) to 69 s (32 atoms, 65 k-points, cell with vacuum) on 16 vCPUs (AMD EPYC), summing to 3.5 min.", "r²SCAN+rVV10 single point (4 atoms, 1,872 k-points): 40 s on 4 vCPUs (AMD EPYC).", "r²SCAN+rVV10 single point with band energies (16 atoms, 81 k-points, bands at 10 k-points, cell with vacuum): 22 s on 16 vCPUs (AMD EPYC).", "Together these used 3.5 vCPU-hours.", "These runs were for 4 cuts of its faces together."]}}